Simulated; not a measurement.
{"formula": "Bi7O5F11", "space_group": "C2", "property": "relaxed structure and ground state", "method": {"name": "rVV10", "program": "VASP 6.6.1", "in_general": "The crystal is relaxed with density functional theory in VASP, a plane-wave PAW code, using rVV10, a nonlocal van der Waals functional, with spin. DFT starts from a learned potential's guess (PET-MAD or PET-OMat) where that lies near the starting structure, and from the starting structure too where the guess goes far. A few collinear magnetic orders are tried wherever a moment survives, and the relaxation keeps the starting symmetry unless such an order lowers it. All this is at 0 K, for perfectly ordered crystals, without zero-point energy, spin–orbit coupling or a Hubbard U. VASP gives the energies, forces and stresses, and our own optimiser moves the atoms and the cell, with the stress corrected for the finite cutoff.", "caveats": ["Spin–orbit coupling, which is left out, may narrow this gap. In our tests on 266 insulators with bismuth, pooled over methods from PBE and r²SCAN to hybrids and G₀W₀, it took 0.45 eV off the gap in the median, and up to 1.7."]}, "values": {"volume_Å3_per_atom": 15.29, "density_g_per_cm3": 8.27, "formation_energy_eV_per_atom": -2.203, "band_gap_eV": 3.7, "least_direct_gap_eV": 3.74, "magnetic_order": "none"}, "structure": {"cell": {"a": 13.587, "b": 5.595, "c": 9.303, "beta": 95.98}, "sites": [["Bi", "2a", 0, 0, 0], ["Bi", "4c", 0.0701, 0.599, 0.7123], ["Bi", "4c", 0.127, 0.0195, 0.4217], ["Bi", "4c", 0.194, 0.5867, 0.1392], ["O", "2b", 0, 0.8041, 0.5], ["O", "4c", 0.0598, 0.8158, 0.2247], ["O", "4c", 0.1092, 0.7267, 0.9475], ["F", "2b", 0, 0.2994, 0.5], ["F", "4c", 0.0588, 0.3218, 0.2179], ["F", "4c", 0.1449, 0.9692, 0.6905], ["F", "4c", 0.1737, 0.2362, 0.9803], ["F", "4c", 0.1917, 0.6461, 0.4649], ["F", "4c", 0.248, 0.9638, 0.2433]], "relaxed_in": "rVV10", "starting_structure": "a measured one from the Crystallography Open Database", "before_relaxation": {"space_group": "C2", "cell": {"a": 13.524, "b": 5.529, "c": 9.189, "beta": 96.17}, "sites": [["Bi", "2a", 0, 0, 0], ["Bi", "4c", 0.0689, 0.6034, 0.7129], ["Bi", "4c", 0.1258, 0.0182, 0.4208], ["Bi", "4c", 0.1939, 0.5904, 0.1396], ["O", "2b", 0, 0.7394, 0.5], ["O", "4c", 0.076, 0.8084, 0.23], ["O", "4c", 0.101, 0.7234, 0.958], ["F", "2b", 0, 0.3204, 0.5], ["F", "4c", 0.053, 0.3134, 0.215], ["F", "4c", 0.141, 0.9934, 0.703], ["F", "4c", 0.181, 0.2354, 0.983], ["F", "4c", 0.195, 0.6744, 0.446], ["F", "4c", 0.245, 0.9864, 0.233]]}}, "measured": ["Measured at 293 K: a = 13.524 Å, b = 5.529 Å, c = 9.189 Å and β = 96.17° (European Journal of Solid State and Inorganic Chemistry 31, 943, 1994; COD 6000685). The relaxed volume is 3.0% larger. In the measured cell, the relaxed fractional coordinates put the farthest atom 0.38 Å from its measured place. One F atom's nearest neighbours in the measured crystal include O at 2.32 Å, and in the relaxed one those two lie 2.82 Å apart."], "notes_on_the_results": {"notes": ["Relaxed Bi₇O₅F₁₁: space group C2, 23 atoms in the primitive cell, 15.29 Å³ per atom, 8.27 g/cm³", "Neighbours: Bi1 has 4 O (2 at 2.22 and 2 at 2.40 Å) and 4 F (2 at 2.73 and 2 at 2.77 Å). Bi2 has 3 O (1 at 2.27, 1 at 2.31 and 1 at 2.39 Å) and 4 F at 2.32 to 2.69 Å [1 more F at 2.98 Å]. Bi3 has 2 O at 2.27 and 2.29 Å and 6 F at 2.29 to 2.67 Å. Bi4 has 2 O at 2.17 and 2.43 Å and 5 F at 2.36 to 2.65 Å [1 more F at 3.05 Å]. O1 and O2 have 4 Bi at 2.27 to 2.43 Å. O3 has 3 Bi (1 at 2.17, 1 at 2.22 and 1 at 2.31 Å). F1 and F2 have 4 Bi at 2.48 to 2.77 Å. F3 and F4 have 3 Bi at 2.32 to 2.73 Å. F5 has 2 Bi at 2.29 and 2.67 Å (129° apart). F6 has 3 Bi (1 at 2.40, 1 at 2.47 and 1 at 2.58 Å). The shortest Bi–Bi distance is 3.64 Å.", "DFT ends in this structure both from the starting structure and from a learned potential's guess.", "Formation energy: −2.203 eV per atom, from rhombohedral Bi (space group R-3m), O₂ molecules and F₂ molecules.", "Magnetism: no moments survive from a start with parallel spins.", "Band gap (rVV10): 3.70 eV, indirect, from the zone-boundary point k = (0.5, 0.5, −0.5) to the zone-boundary point k = (1, 0, 0). The least direct gap is 3.74 eV, at the zone-boundary point k = (0, 0, 0.5). Spin–orbit coupling, which is left out, may narrow this gap. In our tests on 266 insulators with bismuth, pooled over methods from PBE and r²SCAN to hybrids and G₀W₀, it took 0.45 eV off the gap in the median, and up to 1.7. Here k is in the reciprocal axes of the conventional cell."]}, "run_times": {"this_calculation": ["The learned potential PET-MAD, first guess at the structure, which DFT may not use (23 atoms): 12 s on 4 vCPUs (AMD EPYC).", "VASP, rVV10 single point, 3 runs (23 atoms): from 96 s (16 k-points, spin-polarised, light settings) to 3.2 min (72 k-points) on 32 vCPUs, summing to 7.1 min.", "The learned potential PET-OMat, finite-difference Hessian to precondition DFT's relaxation, 2 runs (23 atoms): 14 to 17 s each on 4 vCPUs (AMD EPYC).", "VASP, rVV10 relaxation, 2 runs (23 atoms): 6.1 min (16 k-points, 5 steps) and 14 min (12 k-points, 11 steps) on 32 vCPUs (AMD EPYC).", "VASP, rVV10 single point with band energies (23 atoms, 30 k-points, bands at 133 k-points): 8.8 min on 32 vCPUs (Intel Xeon).", "Together these used 19 vCPU-hours."]}}